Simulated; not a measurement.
{"series": "Exchange of X in AlMe2X with NH3, in the gas", "what_changes": "the ligand X", "about": "These values are gathered from the members' own records, and the series may have further members that aren't given here. A pair of members is compared in the methods that have both. The methods disagree on it if two put it in opposite orders, each by more than any stated margin, and it's otherwise too close to tell if one is within that margin. Signs are counted likewise. A percentage is null where the mean size is within the margin. Agreement between methods doesn't show that they're right.", "quantities": [{"quantity": "the reaction's enthalpy at 298 K, in kJ/mol", "methods_and_checks": ["Single points, in Gaussian bases, on PBE0-D3(BJ) structures, with shared vibrational and spin–orbit terms. CCSD(T) is in a triple-zeta basis, with MP2's correction to quadruple zeta. A member may never have been made. The check that follows covers only the members that are marked as within it. On 30 measured exchange enthalpies (nearly all the mean, per ligand, of replacing all of a centre's halides, methyls or hydrides with HF or water), ωB97M-V is off by a mean of 5 kJ/mol (11%), and passes the marks that were set beforehand."], "members": [{"member": "AlHMe2 (X = H)", "ωB97M-V": -88.0, "PBE0-D3(BJ)": -83.0, "r²SCAN-D4": -93.4, "ωB97M(2)": -87.5, "CCSD(T)": -90.8}, {"member": "AlMe3 (X = Me)", "ωB97M-V": -101.3, "PBE0-D3(BJ)": -97.2, "r²SCAN-D4": -104.1, "ωB97M(2)": -103.0, "CCSD(T)": -104.4}, {"member": "AlMe2Cl (X = Cl)", "ωB97M-V": 71.6, "PBE0-D3(BJ)": 74.7, "r²SCAN-D4": 73.4, "ωB97M(2)": 71.0, "CCSD(T)": 69.6}, {"member": "AlMe2(OiPr) (X = OiPr, isopropoxo)", "ωB97M-V": 43.4, "PBE0-D3(BJ)": 41.7, "r²SCAN-D4": 44.7, "ωB97M(2)": 43.9, "CCSD(T)": 44.8}], "agreement": {"margin": 4.0, "all methods": {"on_each_member's_sign": {"agree": 4, "disagree": 0}, "on_each_pair's_order": {"agree": 6, "disagree": 0}}, "PBE0-D3(BJ) against ωB97M-V": {"on_each_member's_sign": {"agree": 4, "disagree": 0}, "on_each_pair's_order": {"agree": 6, "disagree": 0}, "mean_difference": 2.63, "mean_absolute_difference_as_percent_of_the_mean_size": 4.6, "mean_absolute_difference_in_changes_between_members_as_percent_of_their_mean_size": 3.2}, "r²SCAN-D4 against ωB97M-V": {"on_each_member's_sign": {"agree": 4, "disagree": 0}, "on_each_pair's_order": {"agree": 6, "disagree": 0}, "mean_difference": -1.27, "mean_absolute_difference_as_percent_of_the_mean_size": 3.7, "mean_absolute_difference_in_changes_between_members_as_percent_of_their_mean_size": 4.0}, "ωB97M(2) against ωB97M-V": {"on_each_member's_sign": {"agree": 4, "disagree": 0}, "on_each_pair's_order": {"agree": 6, "disagree": 0}, "mean_difference": -0.325, "mean_absolute_difference_as_percent_of_the_mean_size": 1.1, "mean_absolute_difference_in_changes_between_members_as_percent_of_their_mean_size": 1.2}, "CCSD(T) against ωB97M-V": {"on_each_member's_sign": {"agree": 4, "disagree": 0}, "on_each_pair's_order": {"agree": 6, "disagree": 0}, "mean_difference": -1.63, "mean_absolute_difference_as_percent_of_the_mean_size": 3.1, "mean_absolute_difference_in_changes_between_members_as_percent_of_their_mean_size": 2.2}}}, {"quantity": "the saddle point's enthalpy over the separate reactants at 298 K, in kJ/mol", "methods_and_checks": ["Single points, in Gaussian bases, on PBE0-D3(BJ) structures, with shared vibrational and spin–orbit terms. CCSD(T) is in a triple-zeta basis, with MP2's correction to quadruple zeta. A member may never have been made. The check that follows covers only the members that are marked as within it. A check on 9 measured activation energies (of β-hydride elimination from alkyls of B, Al and Ga, and of the decay of SiH4, Si2H6 and GeH4) missed its marks, as only 5 gave a saddle in PBE0. With ωB97M-V added for such saddles, 9 of the same cases give one, and ωB97M-V is off by a mean of 10 kJ/mol (6.3%), and most on Si2H6, whose saddle lies under its products. Its changes between like molecules are 83% off, and too few are clear for a verdict. Any complex of the two reactants isn't calculated here. Where a Lewis acid meets a base such as NH3 or H2O, the barrier from their complex can be higher by 100 kJ/mol or more."], "members": [{"member": "AlHMe2 (X = H)", "ωB97M-V": 3.6, "PBE0-D3(BJ)": -10.0, "r²SCAN-D4": -19.5, "ωB97M(2)": 6.9, "CCSD(T)": 5.3}, {"member": "AlMe3 (X = Me)", "ωB97M-V": 17.7, "PBE0-D3(BJ)": 3.7, "r²SCAN-D4": -3.6, "ωB97M(2)": 21.1, "CCSD(T)": 19.3}, {"member": "AlMe2(OiPr) (X = OiPr, isopropoxo)", "note": "The saddle lies below the separate reactants, which first bind to each other. In enthalpy the saddle lies below the separate products, so parting those takes more than this barrier.", "ωB97M-V": -25.1, "PBE0-D3(BJ)": -35.6, "r²SCAN-D4": -37.1, "ωB97M(2)": -23.1, "CCSD(T)": -24.5}], "agreement": {"margin": 4.0, "all methods": {"on_each_member's_sign": {"agree": 1, "disagree": 1, "too_close_to_tell": 1}, "on_each_pair's_order": {"agree": 3, "disagree": 0}}, "PBE0-D3(BJ) against ωB97M-V": {"on_each_member's_sign": {"agree": 1, "disagree": 0, "too_close_to_tell": 2}, "on_each_pair's_order": {"agree": 3, "disagree": 0}, "mean_difference": -12.7, "mean_absolute_difference_as_percent_of_the_mean_size": 82.1, "mean_absolute_difference_in_changes_between_members_as_percent_of_their_mean_size": 8.2}, "r²SCAN-D4 against ωB97M-V": {"on_each_member's_sign": {"agree": 1, "disagree": 0, "too_close_to_tell": 2}, "on_each_pair's_order": {"agree": 3, "disagree": 0}, "mean_difference": -18.8, "mean_absolute_difference_as_percent_of_the_mean_size": 121.6, "mean_absolute_difference_in_changes_between_members_as_percent_of_their_mean_size": 25.9}, "ωB97M(2) against ωB97M-V": {"on_each_member's_sign": {"agree": 2, "disagree": 0, "too_close_to_tell": 1}, "on_each_pair's_order": {"agree": 3, "disagree": 0}, "mean_difference": 2.9, "mean_absolute_difference_as_percent_of_the_mean_size": 18.8, "mean_absolute_difference_in_changes_between_members_as_percent_of_their_mean_size": 3.3}, "CCSD(T) against ωB97M-V": {"on_each_member's_sign": {"agree": 2, "disagree": 0, "too_close_to_tell": 1}, "on_each_pair's_order": {"agree": 3, "disagree": 0}, "mean_difference": 1.3, "mean_absolute_difference_as_percent_of_the_mean_size": 8.4, "mean_absolute_difference_in_changes_between_members_as_percent_of_their_mean_size": 2.6}}}]}